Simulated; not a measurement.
{"guest": "P", "face": "Mo(110)", "about": "P in place of Mo, from the face inwards. That bears on whether it gathers at the face of a growing film of Mo, or is buried in it. The face was cut from the crystal with a = 3.15 Å.", "method": "Plane-wave PAW DFT in VASP 6.6.1, with its usual datasets at 450 eV. rev-vdW-DF2 made the structures, from the proposals of the learned potential PET-MAD. RPBE, BEEF-vdW and r²SCAN+rVV10 are single points on those, with all lengths scaled to each one's own lattice. The face is an ideal one, in a small cell with no other defect, and energies are electronic unless they say otherwise. The slab is Mo48, 11.1 Å thick with its lowest 16 atoms held, in a cell of 0.56 nm² by 24.6 Å. Its k-mesh is 3×3 for structures and 5×5 for energies, which are extrapolated from a Gaussian smearing of 0.2 eV, and have a dipole correction. The slab's runs have no spin, and each state was tested for a magnet from one start in rev-vdW-DF2. Against rev-vdW-DF2's, lengths are +0.9% in RPBE, +0.6% in BEEF-vdW, +0.0% in r²SCAN+rVV10. The guest is counted from PH3 less 3/2 H2, in the gas, and the atom that it replaces from solid Mo.", "search": "One Mo atom was replaced in each of 3 of its planes. At each site, PET-MAD relaxed 32 starts up to 1.5 Å off the site, and DFT the lowest one or two that stayed within 2.4 Å of it and left the other atoms on theirs. Any structure in which whole planes of the film had slid was set aside, even if lower, since these values are for the unfaulted film. The guest may be lower between the atoms, on top of the face, or where a neighbour has filled the site, none of which is sought here, and nor is any barrier.", "known_errors": ["Our check against measurements, mostly quoted ones, had only lone atoms in pure metals, with no halogen and only two on a lattice site. It added the interstitials' zero-point energies. For the deepest H's energy against the enthalpy of solution in the bulk, in 14 cases (H), rev-vdW-DF2 was off by a mean 0.11 eV (24% of their mean size), and by 21% in the changes between them, which met our mark. The first figure is 42% in RPBE, 52% in BEEF-vdW and 23% in r²SCAN+rVV10. For the face's state against the deepest, beside the enthalpy of segregation, in 15 cases (C, S, Si and H), rev-vdW-DF2 was off by a mean 0.29 eV (23% of their mean size), and by 56% in the changes between them, which missed our mark. The first figure is 25% in RPBE, 25% in BEEF-vdW and 30% in r²SCAN+rVV10. Those on a lattice site were off by 0.70 eV (50%) and 0.75 eV (79%), against measurements that we had marked beforehand as weak.", "In random samples, the differences between a case's states and tops moved by a mean 0.01 eV (1% of their mean size) and at most 0.10 eV, in 174 cases, with two more k-points each way in rev-vdW-DF2. Lone atoms' formation energies then moved by a mean 0.01 eV (1% of their mean size) and at most 0.14 eV, in 171 cases. The Bader charges' grid wasn't tested.", "Our DFT code, a second code with its own datasets, differed on the energies between states and tops by a mean 0.02 eV (1% of their mean size) and at most 0.14 eV, in 122 cases, and in r²SCAN+rVV10 by a mean 0.02 eV (1% of their mean size) and at most 0.15 eV, in 122 cases. It didn't repeat the formation energies.", "On lattice sites, a larger slab moved those differences in rev-vdW-DF2 by a mean 0.11 eV (13% of their mean size) and at most 0.53 eV, in 18 cases, and the formation energies by a mean 0.09 eV (5% of their mean size) and at most 0.59 eV, in 20 cases.", "Between the atoms, a larger slab moved those differences in rev-vdW-DF2 by a mean 0.08 eV (4% of their mean size) and at most 0.37 eV, in 9 cases, and the formation energies by a mean 0.05 eV (4% of their mean size) and at most 0.20 eV, in 9 cases.", "With three times the starts, on the same potential, 1 of 119 states and 1 of 15 tops were new or over 0.05 eV lower."], "sites": [{"site_under_the_outermost_atoms_Å": 0.0, "the_guest_lies": "in the site", "formation_energy_eV": {"rev-vdW-DF2": -2.07, "RPBE": -1.53, "BEEF-vdW": -1.89, "r²SCAN+rVV10": -2.06, "range": "0.54 eV, 29% of their mean size", "signs": "agree"}, "energy_over_that_at_4.4_Å_eV": {"rev-vdW-DF2": -1.79, "RPBE": -1.82, "BEEF-vdW": -1.84, "r²SCAN+rVV10": -2.05, "range": "0.26 eV, 14% of their mean size", "signs": "agree"}, "in_rev-vdW-DF2": {"move_off_the_site_Å": 0.02, "height_over_the_clean_face's_outermost_atoms_Å": -0.02, "nearest_neighbours_Å": {"Mo": [2.64, 2.65, 2.7, 2.7, 2.7, 2.7, 3.06, 3.06, 3.16, 3.17]}, "bader_charge_e": -0.89, "largest_move_of_a_film_atom_Å": 0.05, "it_and_its_neighbours_Å": "P 0.00 0.00 -0.02; Mo 1.29 -0.91 -2.14; Mo -1.29 0.91 -2.14; Mo 2.54 0.92 -0.03; Mo -0.03 -2.70 -0.03; Mo -2.54 -0.92 -0.03; Mo 0.02 2.70 -0.03; Mo -1.28 -1.81 -2.13; Mo 1.28 1.81 -2.13; Mo 2.58 -1.83 0.01; Mo -2.59 1.83 0.01"}}, {"site_under_the_outermost_atoms_Å": 2.1, "the_guest_lies": "in the site", "formation_energy_eV": {"rev-vdW-DF2": -0.17, "RPBE": 0.4, "BEEF-vdW": 0.05, "r²SCAN+rVV10": 0.09, "range": "0.57 eV, 321% of their mean size", "signs": "differ"}, "energy_over_that_at_4.4_Å_eV": {"rev-vdW-DF2": 0.12, "RPBE": 0.1, "BEEF-vdW": 0.1, "r²SCAN+rVV10": 0.1, "range": "0.02 eV, 19% of their mean size", "signs": "agree"}, "in_rev-vdW-DF2": {"move_off_the_site_Å": 0.06, "height_over_the_clean_face's_outermost_atoms_Å": -2.19, "nearest_neighbours_Å": {"Mo": [2.6, 2.6, 2.69, 2.69, 2.73, 2.73, 2.73, 2.73, 3.1, 3.1, 3.12, 3.12, 3.17, 3.17]}, "bader_charge_e": -0.83, "largest_move_of_a_film_atom_Å": 0.12, "it_and_its_neighbours_Å": "P 0.00 0.00 -2.19; Mo 1.29 -0.92 -0.12; Mo -1.29 0.91 -0.12; Mo 1.28 -0.91 -4.37; Mo -1.28 0.90 -4.37; Mo 2.57 0.92 -2.15; Mo 0.01 2.73 -2.15; Mo -0.01 -2.73 -2.15; Mo -2.57 -0.92 -2.15; Mo 1.31 1.85 -0.07; Mo -1.31 -1.85 -0.07; Mo 1.29 1.82 -4.37; Mo -1.29 -1.82 -4.37; Mo 2.59 -1.83 -2.16; Mo -2.59 1.83 -2.16"}}, {"site_under_the_outermost_atoms_Å": 4.4, "the_guest_lies": "in the site", "formation_energy_eV": {"rev-vdW-DF2": -0.28, "RPBE": 0.29, "BEEF-vdW": -0.05, "r²SCAN+rVV10": -0.01, "range": "0.57 eV, 362% of their mean size", "signs": "differ"}, "in_rev-vdW-DF2": {"move_off_the_site_Å": 0.15, "height_over_the_clean_face's_outermost_atoms_Å": -4.52, "nearest_neighbours_Å": {"Mo": [2.61, 2.61, 2.71, 2.71, 2.71, 2.71, 2.83, 2.83, 3.05, 3.05, 3.17, 3.18]}, "bader_charge_e": -0.85, "largest_move_of_a_film_atom_Å": 0.08, "it_and_its_neighbours_Å": "P 0.00 0.00 -4.52; Mo 1.29 -0.91 -6.60; Mo -1.29 0.91 -6.60; Mo -0.01 -2.70 -4.39; Mo -2.55 -0.91 -4.39; Mo 2.55 0.91 -4.39; Mo 0.01 2.70 -4.39; Mo 1.28 -0.91 -2.17; Mo -1.29 0.91 -2.17; Mo -1.29 -1.82 -6.60; Mo 1.29 1.82 -6.60; Mo 2.59 -1.83 -4.38; Mo -2.59 1.83 -4.38"}}], "run_times": ["rev-vdW-DF2 single points on a crystal at several volumes in VASP (1 atoms): 353 s on 16 vCPUs (AMD EPYC).", "RPBE single points on a crystal at several volumes in VASP (1 atoms): 25 s on 16 vCPUs (AMD EPYC).", "BEEF-vdW single points on a crystal at several volumes in VASP (1 atoms): 420 s on 16 vCPUs (AMD EPYC).", "r²SCAN+rVV10 single points on a crystal at several volumes in VASP (1 atoms): 94 s on 16 vCPUs (AMD EPYC).", "a search with the learned potential PET-MAD, 4 runs (48 atoms): 31 to 55 s each on 16 vCPUs (AMD EPYC, Intel Xeon).", "rev-vdW-DF2 relaxation of a slab in VASP, with the learned potential PET-MAD choosing the steps, 5 runs (48 atoms): 912 to 1,852 s each on 16 vCPUs (AMD EPYC, Intel Xeon).", "rev-vdW-DF2 single point on a slab in VASP, with Bader's charges by critic2, 4 runs (48 atoms): 898 to 1,266 s each on 16 vCPUs (AMD EPYC).", "RPBE, BEEF-vdW and r²SCAN+rVV10 single points on a slab in VASP, 4 runs (48 atoms): 2,485 to 4,583 s each on 16 vCPUs (AMD EPYC).", "rev-vdW-DF2 test for spin in VASP, 4 runs (48 atoms): 1,222 to 1,898 s each on 16 vCPUs (AMD EPYC, Intel Xeon).", "rev-vdW-DF2 relaxation of a molecule, and its single points in four functionals, in VASP, 2 runs (2 to 4 atoms): 132 to 197 s each on 16 vCPUs (AMD EPYC)."]}